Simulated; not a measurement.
{"series": "recombinative desorption, as the site's atoms change (reaction: F* + H* → HF(g); crystal: Si; face: (001)-2×1; cover of the other sites: none; site: neighbouring atoms of two dimers in one row)", "what_changes": "the site's atoms", "about": "These values are gathered from the members' own records, and the series may have further members that aren't given here. A pair of members is compared in the methods that have both. The methods disagree on it if two put it in opposite orders, each by more than any stated margin, and it's otherwise too close to tell if one is within that margin. Signs are counted likewise. A percentage is null where the mean size is within the margin. Agreement between methods doesn't show that they're right.", "quantities": [{"quantity": "the barrier from the lowest earlier minimum on the surface to the saddle, in eV", "methods_and_checks": ["Plane-wave PAW DFT on slabs in the DFT code, with no zero-point terms. A learned potential proposed the structures, r²SCAN+rVV10 converged them, and any other method is a single point on those. This sort of step missed our check against measurements. Against 6 measured barriers to the desorption of H₂ from Si, Ge and diamond, and of HCl and HBr from Ge, with zero-point terms added and the lowest of our mechanisms for each, r²SCAN+rVV10 was off by 0.33 eV on average (15% of their mean size), and too high in 4. On the same structures the error was 0.34 eV (15%) in HSE06-D3(BJ), 0.43 eV (19%) in rev-vdW-DF2, 0.49 eV (21%) in RPBE. Of 8 differences over 0.3 eV between those cases, r²SCAN+rVV10 had the right sign in 8, and was off by 0.63 eV (39%) on average. Most of the references rest on desorption peaks with an assumed prefactor, and are uncertain by about 15%. The largest misses, on diamond, are each for one mechanism. RPBE has no dispersion term, so can put a state that dispersion binds, as it does a large adsorbed molecule, far too high. The methods' agreement is therefore also counted without it."], "members": [{"member": "at neighbouring atoms of two dimers in one row (Ge–F and Ge–H)", "note": "Its own record lists a doubt.", "r²SCAN+rVV10": 1.61, "HSE06-D3(BJ)": 1.63, "rev-vdW-DF2": 1.19, "RPBE": 1.29}, {"member": "at neighbouring atoms of two dimers in one row (Si–F and Si–H)", "note": "Its own record lists a doubt. ", "r²SCAN+rVV10": 2.88, "HSE06-D3(BJ)": 2.77, "rev-vdW-DF2": 2.45, "RPBE": 2.52}], "agreement": {"margin": 0.03, "all methods but RPBE": {"on_each_member's_sign": {"agree": 2, "disagree": 0}, "on_each_pair's_order": {"agree": 1, "disagree": 0}}, "all methods": {"on_each_member's_sign": {"agree": 2, "disagree": 0}, "on_each_pair's_order": {"agree": 1, "disagree": 0}}, "HSE06-D3(BJ) against r²SCAN+rVV10": {"on_each_member's_sign": {"agree": 2, "disagree": 0}, "on_each_pair's_order": {"agree": 1, "disagree": 0}, "mean_difference": -0.045, "mean_absolute_difference_as_percent_of_the_mean_size": 2.9, "mean_absolute_difference_in_changes_between_members_as_percent_of_their_mean_size": 10.2}, "rev-vdW-DF2 against r²SCAN+rVV10": {"on_each_member's_sign": {"agree": 2, "disagree": 0}, "on_each_pair's_order": {"agree": 1, "disagree": 0}, "mean_difference": -0.425, "mean_absolute_difference_as_percent_of_the_mean_size": 18.9, "mean_absolute_difference_in_changes_between_members_as_percent_of_their_mean_size": 0.8}, "RPBE against r²SCAN+rVV10": {"on_each_member's_sign": {"agree": 2, "disagree": 0}, "on_each_pair's_order": {"agree": 1, "disagree": 0}, "mean_difference": -0.34, "mean_absolute_difference_as_percent_of_the_mean_size": 15.1, "mean_absolute_difference_in_changes_between_members_as_percent_of_their_mean_size": 3.1}}}, {"quantity": "the largest rise on the whole way from the reactants to the products, any desorption included, in eV", "methods_and_checks": ["Plane-wave PAW DFT on slabs in the DFT code, with no zero-point terms. A learned potential proposed the structures, r²SCAN+rVV10 converged them, and any other method is a single point on those. This sort of step missed our check against measurements. Against 6 measured barriers to the desorption of H₂ from Si, Ge and diamond, and of HCl and HBr from Ge, with zero-point terms added and the lowest of our mechanisms for each, r²SCAN+rVV10 was off by 0.33 eV on average (15% of their mean size), and too high in 4. On the same structures the error was 0.34 eV (15%) in HSE06-D3(BJ), 0.43 eV (19%) in rev-vdW-DF2, 0.49 eV (21%) in RPBE. Of 8 differences over 0.3 eV between those cases, r²SCAN+rVV10 had the right sign in 8, and was off by 0.63 eV (39%) on average. Most of the references rest on desorption peaks with an assumed prefactor, and are uncertain by about 15%. The largest misses, on diamond, are each for one mechanism. RPBE has no dispersion term, so can put a state that dispersion binds, as it does a large adsorbed molecule, far too high. The methods' agreement is therefore also counted without it."], "members": [{"member": "at neighbouring atoms of two dimers in one row (Ge–F and Ge–H)", "note": "Its own record lists a doubt.", "r²SCAN+rVV10": 1.61, "HSE06-D3(BJ)": 1.63, "rev-vdW-DF2": 1.19, "RPBE": 1.29}, {"member": "at neighbouring atoms of two dimers in one row (Si–F and Si–H)", "note": "Its own record lists a doubt.", "r²SCAN+rVV10": 3.01, "HSE06-D3(BJ)": 2.77, "rev-vdW-DF2": 2.52, "RPBE": 2.52}], "agreement": {"margin": 0.03, "all methods but RPBE": {"on_each_member's_sign": {"agree": 2, "disagree": 0}, "on_each_pair's_order": {"agree": 1, "disagree": 0}}, "all methods": {"on_each_member's_sign": {"agree": 2, "disagree": 0}, "on_each_pair's_order": {"agree": 1, "disagree": 0}}, "HSE06-D3(BJ) against r²SCAN+rVV10": {"on_each_member's_sign": {"agree": 2, "disagree": 0}, "on_each_pair's_order": {"agree": 1, "disagree": 0}, "mean_difference": -0.11, "mean_absolute_difference_as_percent_of_the_mean_size": 5.6, "mean_absolute_difference_in_changes_between_members_as_percent_of_their_mean_size": 18.6}, "rev-vdW-DF2 against r²SCAN+rVV10": {"on_each_member's_sign": {"agree": 2, "disagree": 0}, "on_each_pair's_order": {"agree": 1, "disagree": 0}, "mean_difference": -0.455, "mean_absolute_difference_as_percent_of_the_mean_size": 19.7, "mean_absolute_difference_in_changes_between_members_as_percent_of_their_mean_size": 5.0}, "RPBE against r²SCAN+rVV10": {"on_each_member's_sign": {"agree": 2, "disagree": 0}, "on_each_pair's_order": {"agree": 1, "disagree": 0}, "mean_difference": -0.405, "mean_absolute_difference_as_percent_of_the_mean_size": 17.5, "mean_absolute_difference_in_changes_between_members_as_percent_of_their_mean_size": 12.1}}}, {"quantity": "the reaction energy, in eV", "methods_and_checks": ["Plane-wave PAW DFT on slabs in the DFT code, with no zero-point terms. A learned potential proposed the structures, r²SCAN+rVV10 converged them, and any other method is a single point on those. This sort of step missed our check against measurements. Against 6 measured barriers to the desorption of H₂ from Si, Ge and diamond, and of HCl and HBr from Ge, with zero-point terms added and the lowest of our mechanisms for each, r²SCAN+rVV10 was off by 0.33 eV on average (15% of their mean size), and too high in 4. On the same structures the error was 0.34 eV (15%) in HSE06-D3(BJ), 0.43 eV (19%) in rev-vdW-DF2, 0.49 eV (21%) in RPBE. Of 8 differences over 0.3 eV between those cases, r²SCAN+rVV10 had the right sign in 8, and was off by 0.63 eV (39%) on average. Most of the references rest on desorption peaks with an assumed prefactor, and are uncertain by about 15%. The largest misses, on diamond, are each for one mechanism. RPBE has no dispersion term, so can put a state that dispersion binds, as it does a large adsorbed molecule, far too high. The methods' agreement is therefore also counted without it."], "members": [{"member": "at neighbouring atoms of two dimers in one row (Ge–F and Ge–H)", "note": "Its own record lists a doubt.", "r²SCAN+rVV10": 1.54, "HSE06-D3(BJ)": 1.3, "rev-vdW-DF2": 1.02, "RPBE": 0.79}, {"member": "at neighbouring atoms of two dimers in one row (Si–F and Si–H)", "note": "Its own record lists a doubt.", "r²SCAN+rVV10": 3.01, "HSE06-D3(BJ)": 2.73, "rev-vdW-DF2": 2.52, "RPBE": 2.25}], "agreement": {"margin": 0.03, "all methods but RPBE": {"on_each_member's_sign": {"agree": 2, "disagree": 0}, "on_each_pair's_order": {"agree": 1, "disagree": 0}}, "all methods": {"on_each_member's_sign": {"agree": 2, "disagree": 0}, "on_each_pair's_order": {"agree": 1, "disagree": 0}}, "HSE06-D3(BJ) against r²SCAN+rVV10": {"on_each_member's_sign": {"agree": 2, "disagree": 0}, "on_each_pair's_order": {"agree": 1, "disagree": 0}, "mean_difference": -0.26, "mean_absolute_difference_as_percent_of_the_mean_size": 11.4, "mean_absolute_difference_in_changes_between_members_as_percent_of_their_mean_size": 2.7}, "rev-vdW-DF2 against r²SCAN+rVV10": {"on_each_member's_sign": {"agree": 2, "disagree": 0}, "on_each_pair's_order": {"agree": 1, "disagree": 0}, "mean_difference": -0.505, "mean_absolute_difference_as_percent_of_the_mean_size": 22.2, "mean_absolute_difference_in_changes_between_members_as_percent_of_their_mean_size": 2.0}, "RPBE against r²SCAN+rVV10": {"on_each_member's_sign": {"agree": 2, "disagree": 0}, "on_each_pair's_order": {"agree": 1, "disagree": 0}, "mean_difference": -0.755, "mean_absolute_difference_as_percent_of_the_mean_size": 33.2, "mean_absolute_difference_in_changes_between_members_as_percent_of_their_mean_size": 0.7}}}]}